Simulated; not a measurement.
{"material": "amorphous Al₃₉Si₃₅K₂₆ oxide", "family": "silicate glasses and oxynitrides", "design": {"base": "Al", "second": "Si", "second_percent": 35, "third": "K", "third_percent": 26, "fourth": null, "fourth_percent": 0, "nitrogen": 0}, "nominal_atomic_percent": {"Al": 16.15, "K": 10.77, "O": 58.59, "Si": 14.49}, "method": "One cell of this glass, which learned potentials quenched from the melt and DFT then relaxed. One cell's values scatter about the glass's. Springs kept the hot anions from pairing. So fast a quench leaves more disorder than a real glass has, and the composition may really crystallise or unmix. VASP then calculated the cells in r²SCAN+rVV10 at one k-point, without spin. A cell counts as relaxed if no force is over 0.15 eV/Å. A learned potential proposes how the ions follow a strain or a field, and directions in which it slides are pinned. That can leave one cell's modulus a fifth too high. The moduli are Voigt's averages, an upper bound. Neighbours are counted within 1.32 times the cation's usual distance to its three nearest anions, and their means are over the cations. The mean bond length averages each kind of bond's median. The formation energy is from the elements' crystals and molecules, whose runs had their own cutoff and k-meshes, with no correction. The electrons' responses are plain r²SCAN's. The spectrum is of independent electrons on a finer mesh, with the empty bands raised by HSE06's shift. Tauc's line is fitted where α is 30,000 to 200,000 per cm, and no gap is given where it ends well below the cells' lowest transitions. The index is at 633 nm, from ε∞ in a finite field, with that spectrum's dispersion.", "check_against_measurements": {"summary": "Against measurements on dense films and bulk glasses of oxides and oxynitrides, this method's mean error, and its root-mean-square error in a change, were: density 1% low and 5% (45 cases); Young's modulus 18% low and 21% (29 cases); index 1% high and 3% (34 cases); dielectric constant κ 3% low and 37% (76 cases); Tauc gap 13% low and 23% (31 cases, and 1 with no value). Over amorphous materials of all sorts, they were 1% high and 2% for 50 bond lengths, and 1% high and 13% for 53 coordination numbers. No formation energy or thermal conductivity was compared.", "properties": {"density": {"bar": "met", "least_change_taken_as_resolved": "12%"}, "Young's modulus": {"bar": "missed, with an error in a change of 21% (23% among films), against a bar of 11% and 64% for predicting no change", "least_change_taken_as_resolved": "26%"}, "refractive index": {"bar": "missed, with an error in a change of 4.1% among films, against a bar of 3.5% and 19% for predicting no change", "least_change_taken_as_resolved": "7%"}, "dielectric constant κ": {"bar": "missed, with an error in a change of 37% (45% among films), against a bar of 15% and 90% for predicting no change", "least_change_taken_as_resolved": "45%"}, "Tauc gap": {"bar": "missed, with an error in a change of 23%, against a bar of 9% and 39% for predicting no change", "least_change_taken_as_resolved": "26%"}, "mean bond length": {"bar": "missed, with an error in a change of 2.7% among films, against a bar of 2% and 22% for predicting no change", "least_change_taken_as_resolved": "4%"}, "mean coordination number": {"bar": "missed, with an error in a change of 13% (15% among films), against a bar of 10% and 69% for predicting no change", "least_change_taken_as_resolved": "17%"}}}, "atoms_in_the_cell": {"Al": 17, "K": 11, "O": 61, "Si": 15}, "density_g_per_cm3": 2.414, "youngs_modulus_gpa": 58.833, "mean_coordination": 4.837, "mean_bond_length_angstrom": 2.15, "formation_energy_ev_per_atom": -2.986, "bulk_modulus_gpa": 43.307, "shear_modulus_gpa": 23.097, "failures": [], "structure_from_the_learned_potential": {"cubic_cell_side_angstrom": 11.651, "positions_angstrom": {"Al": [[8.707, 11.6, 6.531], [3.943, 10.974, 5.308], [7.005, 9.714, 4.748], [1.324, 10.443, 2.748], [0.756, 7.032, 4.908], [3.569, 6.598, 3.379], [6.171, 8.122, 2.218], [10.662, 5.475, 2.663], [2.312, 9.078, 5.126], [8.361, 9.888, 9.245], [0.719, 0.486, 0.165], [10.105, 11.076, 4.379], [4.086, 8.256, 11.1], [7.1, 2.654, 5.474], [6.663, 4.874, 9.784], [11.229, 9.596, 6.738], [2.772, 1.57, 1.4]], "K": [[3.381, 5.553, 8.302], [5.399, 8.467, 7.579], [2.888, 10.961, 8.735], [6.827, 0.365, 2.691], [10.689, 6.074, 10.282], [9.394, 2.749, 10.844], [9.597, 9.117, 1.563], [10.393, 3.715, 6.087], [7.537, 6.276, 4.338], [7.163, 1.597, 8.814], [4.973, 3.755, 2.68]], "O": [[1.095, 3.639, 4.619], [0.34, 4.445, 2.192], [6.886, 1.791, 11.511], [10.789, 0.823, 0.748], [2.64, 10.431, 4.003], [7.979, 11.006, 7.969], [8.433, 10.722, 4.993], [10.517, 11.195, 6.175], [3.409, 5.124, 4.332], [0.714, 8.65, 5.738], [7.081, 9.325, 3.054], [5.607, 10.724, 4.991], [11.563, 1.977, 3.032], [9.686, 5.866, 1.186], [2.327, 7.603, 4.15], [9.48, 0.424, 3.077], [9.499, 4.491, 3.621], [5.366, 2.431, 5.355], [3.054, 3.533, 6.343], [1.753, 1.942, 11.57], [7.355, 8.373, 5.909], [0.013, 8.741, 10.778], [4.475, 1.638, 1.177], [9.919, 8.483, 6.703], [8.23, 1.617, 6.303], [5.244, 3.865, 9.957], [7.998, 4.188, 8.745], [0.735, 11.237, 10.374], [7.509, 9.864, 10.793], [2.405, 2.745, 2.581], [5.499, 11.187, 0.223], [3.73, 6.584, 10.853], [4.704, 2.314, 7.875], [8.559, 6.269, 6.997], [3.434, 0.829, 6.059], [2.362, 4.438, 11.522], [3.393, 9.63, 6.343], [7.489, 4.556, 1.911], [2.604, 9.085, 11.274], [2.727, 3.066, 9.405], [7.582, 5.497, 11.115], [11.499, 10.444, 3.633], [5.418, 8.666, 0.647], [9.286, 2.644, 1.776], [8.037, 8.318, 8.538], [4.56, 1.306, 10.223], [7.245, 4.268, 6.16], [1.794, 0.076, 1.56], [0.168, 3.637, 10.12], [6.214, 5.811, 8.276], [1.429, 5.752, 6.004], [3.301, 6.057, 1.75], [4.999, 9.29, 9.985], [0.931, 9.127, 1.628], [0.388, 9.758, 8.273], [9.931, 10.362, 9.778], [5.142, 7.293, 3.331], [1.294, 6.84, 0.217], [11.156, 6.667, 3.813], [7.476, 2.753, 3.763], [7.465, 7.141, 1.582]], "Si": [[11.478, 10.043, 9.758], [8.058, 5.797, 0.978], [1.23, 8.487, 0.201], [1.611, 3.319, 10.612], [2.673, 5.947, 0.303], [2.276, 4.537, 5.305], [8.47, 7.929, 7.035], [4.116, 2.259, 6.336], [0.948, 3.24, 3.042], [8.446, 3.579, 2.808], [7.491, 5.125, 7.488], [4.306, 2.688, 9.406], [5.463, 1.157, 11.618], [10.307, 1.429, 2.16], [5.984, 9.822, 11.185]]}}, "structure_relaxed_by_dft": {"cubic_cell_side_angstrom": 11.629, "positions_angstrom": {"Al": [[8.697, 11.568, 6.523], [3.944, 10.953, 5.304], [6.998, 9.69, 4.739], [1.355, 10.424, 2.749], [0.755, 7.022, 4.92], [3.566, 6.588, 3.386], [6.153, 8.119, 2.222], [10.65, 5.477, 2.638], [2.314, 9.063, 5.127], [8.344, 9.858, 9.244], [0.735, 0.466, 0.178], [10.101, 11.03, 4.378], [4.098, 8.234, 11.063], [7.078, 2.642, 5.45], [6.628, 4.88, 9.763], [11.212, 9.572, 6.735], [2.774, 1.583, 1.4]], "K": [[3.34, 5.563, 8.299], [5.378, 8.452, 7.552], [2.89, 10.978, 8.711], [6.783, 0.377, 2.701], [10.651, 6.062, 10.276], [9.381, 2.679, 10.785], [9.48, 9.34, 1.315], [10.36, 3.819, 6.048], [7.533, 6.252, 4.317], [7.127, 1.591, 8.78], [4.974, 3.761, 2.705]], "O": [[1.069, 3.653, 4.611], [0.345, 4.44, 2.161], [6.886, 1.812, 11.475], [10.771, 0.753, 0.761], [2.676, 10.402, 3.991], [7.981, 10.98, 7.97], [8.436, 10.67, 4.997], [10.504, 11.165, 6.18], [3.394, 5.121, 4.341], [0.727, 8.628, 5.753], [7.056, 9.341, 3.035], [5.616, 10.708, 5.018], [11.527, 1.977, 3.024], [9.663, 5.861, 1.171], [2.326, 7.588, 4.158], [9.454, 0.391, 3.08], [9.488, 4.476, 3.581], [5.343, 2.433, 5.326], [3.031, 3.519, 6.341], [1.733, 1.94, 11.56], [7.339, 8.343, 5.893], [0.003, 8.703, 10.785], [4.477, 1.659, 1.177], [9.906, 8.457, 6.681], [8.201, 1.594, 6.276], [5.206, 3.874, 9.931], [7.966, 4.174, 8.737], [0.744, 11.196, 10.367], [7.51, 9.832, 10.804], [2.403, 2.738, 2.597], [5.503, 11.184, 0.229], [3.753, 6.555, 10.841], [4.695, 2.306, 7.854], [8.552, 6.244, 6.98], [3.41, 0.827, 6.04], [2.383, 4.41, 11.5], [3.388, 9.621, 6.347], [7.471, 4.541, 1.881], [2.6, 9.04, 11.21], [2.697, 3.041, 9.375], [7.544, 5.531, 11.08], [11.518, 10.437, 3.649], [5.397, 8.662, 0.656], [9.256, 2.604, 1.748], [8.025, 8.292, 8.528], [4.55, 1.306, 10.201], [7.235, 4.249, 6.14], [1.819, 0.08, 1.567], [0.154, 3.643, 10.106], [6.191, 5.806, 8.243], [1.422, 5.748, 6.027], [3.313, 6.027, 1.764], [5.008, 9.285, 9.962], [0.97, 9.11, 1.631], [0.38, 9.704, 8.278], [9.908, 10.32, 9.805], [5.136, 7.291, 3.347], [1.308, 6.804, 0.226], [11.149, 6.629, 3.821], [7.457, 2.748, 3.742], [7.438, 7.138, 1.588]], "Si": [[11.459, 10.002, 9.762], [8.033, 5.802, 0.966], [1.24, 8.449, 0.207], [1.6, 3.309, 10.595], [2.692, 5.917, 0.312], [2.258, 4.533, 5.312], [8.456, 7.904, 7.019], [4.097, 2.254, 6.318], [0.938, 3.239, 3.034], [8.43, 3.562, 2.774], [7.472, 5.107, 7.47], [4.282, 2.686, 9.379], [5.46, 1.175, 11.592], [10.28, 1.398, 2.158], [5.974, 9.812, 11.179]]}}, "run_times": ["melt and quench on the learned potential PET-MAD-S 1.6 (with VASP's single points, to correct its pressure), 6 runs (96 to 104 atoms): 4,627 to 6,455 s each on 4 vCPUs (AMD EPYC, Intel Xeon).", "r²SCAN+rVV10 relaxation in VASP, 6 runs (96 to 104 atoms): 441 to 1,113 s each on 16 vCPUs (AMD EPYC, Intel Xeon).", "r²SCAN response to a field in VASP, 4 runs (96 to 104 atoms): 1,711 to 2,375 s each on 16 vCPUs (AMD EPYC).", "r²SCAN+rVV10 force constants in VASP, 4 runs (96 to 104 atoms): 775 to 1,136 s each on 16 vCPUs (AMD EPYC).", "r²SCAN+rVV10 elastic constants in VASP, 6 runs (96 to 104 atoms): 822 to 3,517 s each on 16 vCPUs (AMD EPYC, Intel Xeon).", "HSE06 levels in VASP, 4 runs (96 to 104 atoms): 145 to 254 s each on 16 vCPUs (AMD EPYC, Intel Xeon).", "r²SCAN optical spectrum in VASP, 4 runs (96 to 104 atoms): 697 to 856 s each on 16 vCPUs (AMD EPYC)."]}